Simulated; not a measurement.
{"series": "Core levels after adsorption of F on TiN(111)", "what_changes": "how the surface is ended", "about": "These values are gathered from the members' own records, and the series may have further members that aren't given here. A pair of members is compared in the methods that have both. The methods disagree on it if two put it in opposite orders, each by more than any stated margin, and it's otherwise too close to tell if one is within that margin. Signs are counted likewise. A percentage is null where the mean size is within the margin. Agreement between methods doesn't show that they're right.", "quantities": [{"quantity": "F 1s binding energy from the Fermi level, in eV", "methods_and_checks": ["Plane-wave PAW DFT in VASP 6.6.1, as the difference of total energies with and without a core hole, corrected on a surface for the hole's periodic images. Each functional takes the same structure, which r²SCAN+rVV10 in our DFT code relaxed, mostly from a learned potential's proposal. Each element's binding energies are tied to one measured line, so the functionals' agreement on their size shows little, and it's their changes between members that test them. The runs have a frozen core, and on our test molecules r²SCAN's 2p shifts of Al, Si, P and S were on average 6 to 7% larger than all-electron PySCF's, by up to 0.6 eV, and some metals' were off by as large a share or more. A small shift whose initial- and final-state parts nearly cancel can be off by a larger one. A member with unlike atoms of an element gives the sort that its note names. Unless the quantity names an element, that atom can be of another element from one member to the next, as the one that binds comes first. Outside metals each face has its own zero, its vacuum level, so a change of binding energy between faces includes that of their potentials, and spectra wouldn't show it as it stands. Members can differ in their site and coverage, and their own records have the known errors."], "members": [{"member": "TiN(111), with a full layer of NH in the places of the next N", "note": "1s of F, bonded to Ti of the surface; its own record has a doubt; its sort is unchecked against measurements. With a hole in every cell the work function is under 2 eV, so the species probably draws too many electrons.", "r²SCAN": 685.68, "RPBE": 685.53, "PBEsol": 685.57}, {"member": "TiN(111), with a full layer of O in the places of the next N, and H on one O in three", "note": "1s of F, bonded to Ti of the surface; its own record has a doubt; its sort is unchecked against measurements. With a hole in every cell the work function is under 2 eV, so the species probably draws too many electrons.", "r²SCAN": 685.3, "RPBE": 685.21, "PBEsol": 685.24}], "agreement": {"margin": 0.1, "all methods": {"on_each_member's_sign": {"agree": 2, "disagree": 0}, "on_each_pair's_order": {"agree": 1, "disagree": 0}}, "RPBE against r²SCAN": {"on_each_member's_sign": {"agree": 2, "disagree": 0}, "on_each_pair's_order": {"agree": 1, "disagree": 0}, "mean_difference": -0.12, "mean_absolute_difference_as_percent_of_the_mean_size": 0.0, "mean_absolute_difference_in_changes_between_members_as_percent_of_their_mean_size": 15.8}, "PBEsol against r²SCAN": {"on_each_member's_sign": {"agree": 2, "disagree": 0}, "on_each_pair's_order": {"agree": 1, "disagree": 0}, "mean_difference": -0.085, "mean_absolute_difference_as_percent_of_the_mean_size": 0.0, "mean_absolute_difference_in_changes_between_members_as_percent_of_their_mean_size": 13.2}}}, {"quantity": "shift from the substrate's own line, of a surface atom that the species has changed, in eV", "methods_and_checks": ["Plane-wave PAW DFT in VASP 6.6.1, as the difference of total energies with and without a core hole, corrected on a surface for the hole's periodic images. Each functional takes the same structure, which r²SCAN+rVV10 in our DFT code relaxed, mostly from a learned potential's proposal. Each element's binding energies are tied to one measured line, so the functionals' agreement on their size shows little, and it's their changes between members that test them. The runs have a frozen core, and on our test molecules r²SCAN's 2p shifts of Al, Si, P and S were on average 6 to 7% larger than all-electron PySCF's, by up to 0.6 eV, and some metals' were off by as large a share or more. A small shift whose initial- and final-state parts nearly cancel can be off by a larger one. A member with unlike atoms of an element gives the sort that its note names. Unless the quantity names an element, that atom can be of another element from one member to the next, as the one that binds comes first. Outside metals each face has its own zero, its vacuum level, so a change of binding energy between faces includes that of their potentials, and spectra wouldn't show it as it stands. Members can differ in their site and coverage, and their own records have the known errors."], "members": [{"member": "TiN(111), with a full layer of NH in the places of the next N", "note": "2p3/2 of surface Ti bonded to 3 N, and to F of the species; its sort is unchecked against measurements", "r²SCAN": 1.14, "RPBE": 0.98, "PBEsol": 0.93}, {"member": "TiN(111), with a full layer of O in the places of the next N, and H on one O in three", "note": "2p3/2 of surface Ti bonded to 3 O, and to F of the species; its sort is unchecked against measurements", "r²SCAN": 1.26, "RPBE": 1.17, "PBEsol": 1.16}], "agreement": {"margin": 0.1, "all methods": {"on_each_member's_sign": {"agree": 2, "disagree": 0}, "on_each_pair's_order": {"agree": 1, "disagree": 0}}, "RPBE against r²SCAN": {"on_each_member's_sign": {"agree": 2, "disagree": 0}, "on_each_pair's_order": {"agree": 1, "disagree": 0}, "mean_difference": -0.125, "mean_absolute_difference_as_percent_of_the_mean_size": 10.4, "mean_absolute_difference_in_changes_between_members_as_percent_of_their_mean_size": 58.3}, "PBEsol against r²SCAN": {"on_each_member's_sign": {"agree": 2, "disagree": 0}, "on_each_pair's_order": {"agree": 1, "disagree": 0}, "mean_difference": -0.155, "mean_absolute_difference_as_percent_of_the_mean_size": 12.9, "mean_absolute_difference_in_changes_between_members_as_percent_of_their_mean_size": 91.7}}}]}